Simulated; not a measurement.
{"formula": "Rb3Ce3USe8", "space_group": "R-3m", "property": "Bader charges", "method": {"name": "r²SCAN+rVV10, with Bader's analysis of the density", "program": "our DFT code", "known_error": "In our tests on over 100 crystals, our DFT code's and VASP's mean charges of an element differed by 0.01 e in the median, and by about 0.3 e at most, in perchlorates, where our DFT code's match a calculation with all the electrons."}, "notes": ["Sites are numbered by element in the order of the structure's list, and are given only where an element's atoms differ by 0.05 e or more.", "A Bader charge is not an oxidation state: in a salt it's usually smaller, and in an alloy it also counts how the atoms share the space.", "Our own script averages the atoms' charges, and gives any maximum of the density on a bond between two like atoms of a non-metal or metalloid to those atoms.", "The remaining notes are on the crystal's structure and ground state.", "r²SCAN leaves the 4f electron of trivalent Ce at the Fermi level, which can make an insulator a metal. A partly filled 4f shell has several states in r²SCAN, and a calculation can end in one that is up to 0.1 eV per atom above the lowest.", "A partly filled 5f shell has several states in r²SCAN, and a calculation can end in one that is up to 0.1 eV per atom above the lowest, with another gap and another ranking of the magnetic orders.", "The ground state's moments on uranium are the spins alone, without the orbital moments that spin–orbit coupling brings. The real moments on uranium, and their order, may be quite different, or they may vanish.", "r²SCAN puts the filled 5f levels of uranium too high and the empty ones too low, so the real gap may be much wider than r²SCAN's.", "r²SCAN+rVV10 can choose the wrong magnetic order, or give one to a crystal that really has none."], "caution": "The crystal's structure or ground state is in some doubt; see the notes after the results.", "values": {"mean_charges_e": {"Rb": 0.8, "Ce": 1.82, "U": 2.0, "Se": -1.23}, "charges_of_unlike_sites_e": {"Se1": -1.29, "Se2": -1.21}, "mean_basin_volumes_Å3": {"Rb": 29.4, "Ce": 21.6, "U": 21.1, "Se": 40.4}}, "structure": {"cell": {"a": 8.676, "c": 23.89}, "sites": [["Rb", "9d", 0.5, 0, 0.5], ["Ce", "9e", 0.5, 0, 0], ["U", "3a", 0, 0, 0], ["Se", "6c", 0, 0, 0.2659], ["Se", "18h", 0.1603, 0.8397, 0.0649]], "relaxed_in": "r²SCAN+rVV10", "starting_structure": "a calculated one from the Alexandria database"}, "ground_state": {"method": "r²SCAN+rVV10", "program": "our DFT code", "energy_above_hull_meV_per_atom": null, "magnetic_order": "ferromagnetic", "kind_of_order_is_decided_in_this_method": false}, "notes_on_the_results": {"notes": ["The basins leave out 4% of the cell, where the density is under 0.001 electrons per bohr³.", "The remaining notes are on the crystal's structure and ground state.", "The magnetic order is undecided, since the lowest states are too close to rank with confidence.", "An order of the f orbitals strains the crystal by up to 0.2%, which is averaged out in the structure that is given.", "The f electrons can settle in several states here, and a plain start needn't reach the lowest. So after a first relaxation and search of the magnetic orders, our DFT code searched for it, on coarse settings and with no symmetry imposed. The r²SCAN+rVV10 structure and order were then found again, starting from that search's orbitals, which may have less symmetry than the structure that is given. A lower state may still exist, as in a larger cell. The crystal isn't compared with competing phases, since their orbitals weren't searched in that way. The ground state wasn't run with spin–orbit coupling, since such a run can't be started from chosen orbitals here."]}, "run_times": {"this_property": ["Our DFT code, r²SCAN+rVV10 single point with Bader charges (15 atoms, 80 k-points, spin-polarised): 37 min on 4 vCPUs (Intel Xeon)."]}}